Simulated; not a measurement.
{"formula": "PdRhO2", "space_group": "R-3m", "property": "surface energy and work function", "of": {"face": "(0 1 -1 2)", "termination": "O, with PdRh at 0.56 Å beneath it as cut"}, "method": {"name": "r²SCAN on a slab", "program": "dft", "known_error": "In our r²SCAN tests, work functions were 0.2 eV too low on average and up to 0.7 (37 faces of 16 crystals), and five elements' mean surface energies within 21% of measurement; compounds' are untested."}, "notes": ["The surface stress is rough: in our test on one face of a metal, it went from 0.8 to 1.9 N/m with the mesh and the thickness.", "The cut breaks 10.5 Pd–Pd (3.04 Å) and 10.5 Rh–O (2.03 Å) bonds per nm², for the two new faces together.", "The slab is bare and stoichiometric. A learned potential (PET-OMat) chose its cut and starting positions, from which r²SCAN relaxed it. A reconstruction may have been missed, and no other thickness was tried."], "values": {"surface_energy_J_per_m2": 1.23, "work_function_eV": 4.74, "tensile_surface_stress_averaged_over_directions_N_per_m": 1.2, "outer_atoms_move_out_from_slab_middle_A": {"O": -0.06}}, "structure": {"cell": {"a": 3.036, "c": 18.087}, "sites": [["Pd", "3a", 0, 0, 0], ["Rh", "3b", 0, 0, 0.5], ["O", "6c", 0, 0, 0.1104]], "relaxed_in": "r²SCAN", "starting_structure": "a calculated one from the Materials Cloud three-dimensional crystals database, as copied in the data set Massive Atomic Diversity", "slab": {"atoms": 24, "thickness_A": 15.1, "surface_cell": {"a": 3.04, "b": 6.28, "gamma": 90.0}}}, "ground_state": {"method": "r²SCAN", "program": "dft", "energy_above_hull_meV_per_atom": 0, "magnetic_order": "none"}, "run_times": {"this_property": ["The learned potential PET-OMat, first guess at the structure, which DFT may not use (4 atoms): 8 s on 4 vCPUs (AMD EPYC).", "The learned potential PET-OMat, screening and relaxations of candidate slabs, 3 runs (at most 112 atoms): from 28 s (1 face) to 2.6 min (12 faces) on 16 vCPUs (AMD EPYC), summing to 4.5 min.", "r²SCAN relaxation in a fixed cell, 4 runs (cell with vacuum): from 9 s (12 atoms, 144 k-points, 4 steps) to 1.9 min (48 atoms, 36 k-points, 11 steps) on 16 vCPUs (AMD EPYC), summing to 3.5 min.", "r²SCAN single point, 5 runs: from 21 s (8 atoms, 2,025 k-points) to 81 s (48 atoms, 81 k-points, cell with vacuum) on 16 vCPUs (AMD EPYC), summing to 3.7 min.", "r²SCAN single point, 3 runs: from 26 s (4 atoms, 3,564 k-points) to 41 s (4 atoms, 4,212 k-points) on 4 vCPUs (AMD EPYC), summing to 94 s.", "Together these used 3.2 vCPU-hours.", "These runs were for 4 cuts of its faces together."]}}